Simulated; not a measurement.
{"material": "amorphous SiO₂/largely crystalline HfO₂ with an oxide layer of Ta", "family": "dipole layers between amorphous silica and largely crystalline hafnia", "design": {"dopant": "Ta", "codopant": null, "share": 50}, "added_cations_1e14_per_cm2": {"Ta": 7.26}, "method": "Learned potentials made this structure. NEP89 quenched the two films, and PET-MAD relaxed them, and then, with every mass set to 25 u, melted the middle of the stack at 5000 K, held it at 3200 K for 4.5 ps, cooled it to 1400 K in 9 ps and then to 100 K, and relaxed it. r²SCAN at 500 eV (PAW, Γ point, dipole correction) then relaxed it for up to 12 steps, towards 0.12 eV/Å. Atoms tagged 0 stayed where the potentials put them, and those tagged 2 moved as one body. The undoped stacks' and crystalline oxides' values were calculated beforehand in the DFT code, with the same PAW files. A threshold shift is the vacuum step of a blank, which is the same stack with a layer of HfO₂, less this stack's.", "check_against_measurements": "This method missed its check: for six elements, differences between mean shifts were 0.32 V off, where 0.25 was allowed and predicting no change gives 0.44. That supports a large change's direction, and not its size. The other quantities are unchecked.", "limits": "There is no silicon channel, gate metal or fixed charge, and the layer was put at the interface by hand. The potentials have no explicit long-range electrostatics. PET-MAD's energies favour large dipoles more than r²SCAN's do, so it probably exaggerates differences between layers. The slab's free faces can set its gap. The melt's height is fixed by an assumed volume for each oxide, which the added thickness mostly repeats.", "note": "This is one small glass. Its step scatters from glass to glass by 0.6 to 1.2 V, depending on the layer, so only the mean of many is a prediction. A state's shares are as the DFT code divides it among the atoms, and another division would give other shares.", "zero_of_the_shifts": "The blank only adds HfO₂ to HfO₂, which should shift nothing, yet its vacuum step lies 0.26 ± 0.05 V from that of the stack with no layer, for an unknown cause. So the zero of these shifts is unsure by about that much, and those from the blank were mostly more negative than the measured ones. This layer's mean shift is negative from the blank and positive from the stack with no layer, so the calculation doesn't show which way it moves a threshold.", "threshold_shift_of_all_cells_V": {"mean": -0.119, "standard_error": 0.067, "cells": 127, "mean_from_the_stack_with_no_layer": 0.142}, "r2SCAN": {"vacuum_step_hafnia_less_silica_eV": -1.661, "slab_gap_eV": 3.767, "highest_filled_state_shares": {"O": 0.95, "Si": 0.0, "Hf": 0.05, "Ta": 0.0}, "lowest_empty_state_shares": {"O": 0.34, "Si": 0.0, "Hf": 0.02, "Ta": 0.64}, "threshold_shift_V": -0.283, "largest_force_left_eV_per_angstrom": 0.113, "dopants": {"Ta": {"effective_coordination_number": 5.11, "oxygen_bond_angstrom": 1.944, "share_of_its_oxygens_on_Si": 0.31, "share_of_its_oxygens_on_Hf": 0.47}}, "Si_O_Si_bridges": 43, "oxygens_on_one_Si": 10, "O_O_bonds": 0}, "structure_from_the_learned_potentials": {"cell_angstrom": [10.5, 10.5, 30.0], "elements": "O O O O O Si Si O Si Si Si Si O O O O O O Si O O O Si O Si Si O Si Si O O O O O O Si O O O O Si O O O O Si Si Si O O O Si Si Si O O O O O O O Si O O O Si O O Si Si O O Hf Hf O Hf Hf O Hf O O O O O Hf O O O O Hf O O Hf Hf Hf Hf Hf O Hf O O Hf Hf O O O O O O O O Hf O O Hf O Hf O O O O O Hf O O Hf O O O O O Hf O O O O Hf O Hf O O O Hf O O O Ta Ta O Ta O O O O O O O O O O Ta O O Ta Ta O Ta O Ta O O O", "tags": "1110001010101101001111000100110001011100111010110101001111011100011100002121211222111211111221211111222121112222222222212111111221222111211212221111111111111111111111111111", "positions_angstrom": [[7.773, 0.194, 10.532], [1.213, 7.811, 9.816], [8.081, 1.757, 15.613], [3.056, 2.138, 5.419], [9.836, 2.84, 7.711], [6.588, 8.017, 8.668], [8.318, 8.74, 14.354], [6.633, 6.939, 7.464], [2.733, 8.221, 9.454], [5.746, 5.693, 6.976], [4.825, 3.464, 11.27], [9.728, 3.36, 6.157], [9.823, 9.565, 10.511], [2.906, 1.377, 13.838], [7.892, 8.933, 8.513], [3.138, 9.882, 15.5], [4.562, 0.267, 6.586], [6.863, 2.815, 7.651], [6.126, 6.397, 11.44], [9.812, 6.335, 10.992], [9.163, 3.81, 11.393], [6.405, 7.175, 10.033], [1.737, 2.535, 6.252], [1.404, 1.349, 7.328], [3.181, 6.99, 6.831], [0.667, 6.314, 10.11], [0.522, 5.616, 8.66], [4.098, 9.515, 7.452], [8.956, 10.366, 11.665], [4.388, 10.161, 12.336], [2.936, 9.624, 8.604], [5.341, 8.984, 8.342], [10.031, 4.957, 6.282], [9.557, 1.282, 12.157], [1.696, 6.51, 6.43], [9.039, 5.333, 12.029], [3.514, 8.256, 10.847], [4.427, 7.404, 16.35], [3.284, 7.019, 8.466], [5.412, 4.876, 8.337], [4.358, 1.062, 13.161], [0.208, 1.926, 9.867], [5.205, 5.038, 11.456], [1.871, 3.975, 7.021], [3.243, 3.441, 11.003], [6.883, 3.196, 6.057], [2.411, 0.808, 15.298], [2.086, 4.16, 11.861], [3.531, 8.483, 6.33], [9.494, 5.489, 13.613], [0.426, 2.668, 5.296], [4.151, 8.535, 12.294], [5.512, 3.273, 8.451], [0.095, 1.511, 8.284], [7.372, 9.707, 15.179], [7.511, 5.806, 11.973], [1.702, 5.469, 11.01], [7.625, 7.303, 14.156], [6.562, 4.777, 5.927], [5.03, 2.356, 12.45], [8.703, 9.448, 12.958], [8.732, 10.007, 9.343], [9.449, 0.382, 8.186], [4.343, 6.039, 6.251], [8.344, 2.953, 5.449], [10.174, 2.523, 11.299], [5.594, 2.851, 9.988], [5.457, 7.56, 12.369], [0.892, 5.282, 7.122], [4.426, 1.811, 6.209], [4.299, 2.592, 7.632], [5.72, 2.302, 5.361], [7.509, 1.843, 24.274], [0.48, 2.927, 20.573], [2.256, 0.7, 24.693], [0.553, 8.118, 20.58], [4.008, 1.85, 24.273], [5.746, 9.292, 20.987], [9.471, 0.33, 19.257], [2.253, 5.953, 24.701], [0.505, 3.103, 22.694], [9.256, 8.393, 24.642], [6.327, 7.265, 19.359], [3.896, 6.759, 18.911], [4.1, 2.893, 20.666], [5.76, 0.699, 24.696], [2.257, 6.963, 20.816], [4.004, 1.635, 18.856], [9.166, 1.832, 20.568], [7.421, 3.128, 20.548], [6.934, 2.086, 18.809], [0.503, 5.628, 22.886], [4.003, 7.103, 24.271], [2.332, 0.382, 19.429], [9.256, 9.761, 23.164], [7.333, 3.415, 17.29], [7.674, 8.359, 20.433], [5.716, 1.645, 20.921], [9.434, 5.678, 19.257], [9.28, 6.953, 20.812], [9.253, 5.951, 24.704], [0.505, 1.846, 24.274], [5.757, 9.764, 23.168], [3.954, 9.59, 19.142], [5.755, 5.955, 24.7], [9.438, 9.557, 20.977], [5.763, 10.331, 17.33], [2.252, 4.282, 21.034], [7.508, 0.378, 22.876], [5.755, 3.142, 24.648], [9.256, 3.138, 24.656], [2.255, 9.767, 23.164], [2.252, 8.394, 24.637], [0.505, 8.354, 22.684], [7.506, 7.1, 24.273], [0.505, 0.381, 22.878], [9.255, 4.51, 23.181], [7.515, 3.101, 22.695], [5.752, 8.396, 24.643], [3.223, 8.084, 13.555], [4.006, 8.355, 22.684], [7.766, 4.587, 18.894], [2.289, 5.487, 19.305], [3.774, 4.042, 19.05], [7.565, 10.088, 19.362], [5.691, 0.332, 19.36], [0.631, 9.482, 18.991], [7.51, 8.35, 22.686], [4.005, 5.628, 22.888], [3.745, 3.787, 15.396], [4.009, 0.381, 22.88], [5.756, 4.516, 23.178], [2.257, 3.141, 24.648], [0.703, 1.527, 19.025], [9.228, 4.303, 21.01], [2.338, 1.723, 20.895], [0.504, 7.102, 24.27], [5.751, 4.224, 21.059], [3.963, 8.13, 20.485], [9.254, 0.694, 24.694], [2.798, 1.727, 16.603], [7.508, 5.627, 22.887], [2.253, 4.514, 23.177], [4.007, 3.103, 22.691], [0.965, 3.034, 12.074], [8.858, 8.019, 18.61], [8.606, 6.096, 15.298], [6.416, 0.664, 15.865], [2.412, 4.575, 13.37], [5.616, 6.588, 17.684], [0.668, 6.911, 18.836], [9.762, 6.287, 16.856], [2.254, 9.494, 21.004], [2.392, 4.576, 17.22], [7.134, 6.772, 16.664], [9.611, 10.435, 17.175], [0.464, 3.29, 15.493], [0.803, 0.671, 15.311], [5.657, 2.412, 16.572], [5.515, 4.728, 17.409], [1.991, 4.475, 15.237], [9.316, 2.652, 17.657], [1.881, 6.349, 15.238], [10.222, 8.281, 17.294], [2.912, 7.979, 15.453], [0.484, 4.398, 19.18], [9.9, 1.726, 16.175], [5.31, 0.764, 14.426], [3.916, 3.214, 17.256], [9.539, 8.29, 15.38], [7.884, 4.454, 15.633], [1.512, 8.376, 16.723]]}, "structure_after_r2SCAN": {"cell_angstrom": [10.5, 10.5, 30.0], "elements": "O O O O O Si Si O Si Si Si Si O O O O O O Si O O O Si O Si Si O Si Si O O O O O O Si O O O O Si O O O O Si Si Si O O O Si Si Si O O O O O O O Si O O O Si O O Si Si O O Hf Hf O Hf Hf O Hf O O O O O Hf O O O O Hf O O Hf Hf Hf Hf Hf O Hf O O Hf Hf O O O O O O O O Hf O O Hf O Hf O O O O O Hf O O Hf O O O O O Hf O O O O Hf O Hf O O O Hf O O O Ta Ta O Ta O O O O O O O O O O Ta O O Ta Ta O Ta O Ta O O O", "tags": "1110001010101101001111000100110001011100111010110101001111011100011100002121211222111211111221211111222121112222222222212111111221222111211212221111111111111111111111111111", "positions_angstrom": [[7.899, 0.099, 10.611], [1.329, 7.803, 9.902], [8.619, 1.851, 15.594], [3.056, 2.138, 5.419], [9.836, 2.84, 7.711], [6.588, 8.017, 8.668], [8.84, 8.784, 14.32], [6.633, 6.939, 7.464], [2.818, 8.231, 9.48], [5.746, 5.693, 6.976], [5.004, 3.518, 11.258], [9.728, 3.36, 6.157], [10.004, 9.597, 10.383], [3.381, 1.394, 13.87], [7.892, 8.933, 8.513], [3.755, 9.955, 15.58], [4.562, 0.267, 6.586], [6.863, 2.815, 7.651], [6.309, 6.418, 11.46], [9.886, 6.39, 10.941], [9.346, 3.845, 11.382], [6.521, 7.167, 10.031], [1.737, 2.535, 6.252], [1.404, 1.349, 7.328], [3.181, 6.99, 6.831], [0.754, 6.309, 10.1], [0.522, 5.616, 8.66], [4.098, 9.515, 7.452], [9.212, 10.354, 11.612], [4.745, 10.243, 12.218], [2.936, 9.624, 8.604], [5.341, 8.984, 8.342], [10.031, 4.957, 6.282], [9.716, 1.297, 12.121], [1.696, 6.51, 6.43], [9.219, 5.366, 12.015], [3.703, 8.304, 10.817], [5.031, 7.437, 16.228], [3.284, 7.019, 8.466], [5.412, 4.876, 8.337], [4.79, 1.099, 13.117], [0.299, 1.952, 9.841], [5.365, 5.087, 11.459], [1.871, 3.975, 7.021], [3.427, 3.462, 10.974], [6.883, 3.196, 6.057], [2.954, 0.838, 15.343], [2.248, 4.141, 11.829], [3.531, 8.483, 6.33], [9.847, 5.523, 13.522], [0.426, 2.668, 5.296], [4.418, 8.636, 12.22], [5.512, 3.273, 8.451], [0.095, 1.511, 8.284], [7.958, 9.822, 15.119], [7.675, 5.808, 12.028], [1.761, 5.418, 10.989], [8.096, 7.375, 14.152], [6.562, 4.777, 5.927], [5.326, 2.458, 12.436], [9.203, 9.396, 12.887], [8.779, 9.972, 9.334], [9.449, 0.382, 8.186], [4.343, 6.039, 6.251], [8.344, 2.953, 5.449], [10.333, 2.549, 11.288], [5.716, 2.862, 9.972], [5.687, 7.622, 12.366], [0.892, 5.282, 7.122], [4.426, 1.811, 6.209], [4.299, 2.592, 7.632], [5.72, 2.302, 5.361], [8.167, 1.928, 24.186], [1.126, 3.0, 20.49], [2.914, 0.784, 24.605], [1.189, 8.201, 20.499], [4.666, 1.935, 24.185], [6.375, 9.387, 20.914], [10.091, 0.404, 19.203], [2.911, 6.038, 24.613], [1.163, 3.188, 22.606], [9.914, 8.478, 24.554], [6.899, 7.366, 19.3], [4.487, 6.869, 18.802], [4.748, 2.989, 20.58], [6.418, 0.784, 24.608], [2.892, 7.053, 20.729], [4.652, 1.744, 18.776], [9.802, 1.924, 20.496], [8.067, 3.216, 20.465], [7.548, 2.167, 18.74], [1.161, 5.713, 22.798], [4.661, 7.188, 24.183], [2.969, 0.476, 19.326], [9.914, 9.846, 23.076], [7.9, 3.486, 17.226], [8.295, 8.435, 20.364], [6.354, 1.731, 20.85], [10.059, 5.74, 19.202], [9.911, 7.037, 20.739], [9.911, 6.036, 24.616], [1.163, 1.931, 24.186], [6.415, 9.849, 23.08], [4.595, 9.689, 19.054], [6.413, 6.04, 24.612], [10.083, 9.638, 20.9], [6.401, 10.431, 17.257], [2.906, 4.367, 20.951], [8.166, 0.463, 22.788], [6.413, 3.226, 24.56], [9.915, 3.223, 24.568], [2.913, 9.852, 23.076], [2.91, 8.479, 24.549], [1.163, 8.439, 22.596], [8.164, 7.185, 24.185], [1.163, 0.466, 22.79], [9.913, 4.595, 23.093], [8.173, 3.186, 22.607], [6.41, 8.48, 24.555], [3.499, 8.288, 13.511], [4.664, 8.44, 22.597], [8.386, 4.669, 18.812], [2.907, 5.574, 19.229], [4.411, 4.152, 18.972], [8.195, 10.17, 19.316], [6.333, 0.422, 19.29], [1.254, 9.553, 18.901], [8.168, 8.435, 22.598], [4.663, 5.712, 22.8], [4.261, 3.841, 15.316], [4.667, 0.466, 22.792], [6.414, 4.6, 23.09], [2.916, 3.225, 24.56], [1.324, 1.604, 18.952], [9.87, 4.395, 20.924], [2.982, 1.809, 20.796], [1.162, 7.187, 24.182], [6.399, 4.315, 20.967], [4.6, 8.232, 20.395], [9.912, 0.779, 24.606], [3.34, 1.796, 16.619], [8.166, 5.712, 22.799], [2.911, 4.598, 23.089], [4.666, 3.188, 22.603], [1.155, 2.991, 12.064], [9.45, 8.098, 18.552], [9.121, 6.174, 15.269], [6.956, 0.761, 15.756], [2.706, 4.562, 13.302], [6.191, 6.671, 17.616], [1.262, 6.985, 18.764], [10.349, 6.355, 16.781], [2.902, 9.586, 20.904], [2.958, 4.636, 17.179], [7.739, 6.868, 16.637], [10.156, 10.489, 17.139], [0.997, 3.337, 15.469], [1.354, 0.681, 15.347], [6.211, 2.508, 16.478], [6.11, 4.817, 17.332], [2.511, 4.531, 15.197], [9.903, 2.721, 17.626], [2.471, 6.403, 15.192], [10.786, 8.346, 17.226], [3.471, 8.054, 15.409], [1.117, 4.471, 19.113], [10.45, 1.785, 16.148], [5.86, 0.79, 14.284], [4.494, 3.297, 17.194], [10.081, 8.343, 15.316], [8.412, 4.528, 15.589], [2.077, 8.424, 16.662]]}, "run_times": ["melt and quench of 2 cells with the learned potential PET-MAD, 64 runs (172 atoms): 2,169 to 5,211 s each on 4 vCPUs (AMD EPYC, Intel Xeon).", "r²SCAN relaxation, 128 runs (172 atoms): 123 to 933 s each on 16 vCPUs (AMD EPYC, Intel Xeon).", "HSE06 single point, 4 runs (172 atoms): 501 to 856 s each on 16 vCPUs (AMD EPYC, Intel Xeon)."]}